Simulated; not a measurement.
{"step": "NH2* → NH* + H*", "face": "θ-CuAl₂(101)", "about": "Part of a network of reactions for the thermal atomic layer deposition of CuAl2 on itself. The slab was cut from the crystal at rev-vdW-DF2's lattice (a = 6.044, c = 4.870 Å), and is 6.3 Å thick, with its lowest 42% of atoms held and Al and Cu outermost. In rev-vdW-DF2 its surface energy is 20% above that of the lowest face that was tried, (001), at chemical potentials midway between those of the film's equilibria with its two neighbouring solids. In rev-vdW-DF2's tests of this slab with Cl, CO and an adatom, a finer k-mesh than the energies' moved an energy of adsorption by up to 0.03 eV (2.5%), a wider cell (where the site was the same) by 0.01 eV (1.1%), and more held layers by 0.11 eV (10.4%), where the percentages are of those energies' mean size. By rev-vdW-DF2's static energies this ending would take up more Al even at the film's Al-poor limit, so a lone fragment here binds to a face that would probably be partly covered. The film is taken to be this form of the crystal, though it may grow in another, or be amorphous.", "method": "Plane-wave PAW DFT in our DFT code. rev-vdW-DF2 made the structures and vibrations, from starts that learned potentials proposed, and r²SCAN+rVV10, optB88-vdW and RPBE are single points on those structures. optB88-vdW is close kin to rev-vdW-DF2, so their agreement shows little, and RPBE has no dispersion, so it binds large fragments too weakly. A star marks what is adsorbed. Each fragment is alone in its cell on a clean face, where a film that grows is crowded and rough. Energies are electronic, with no zero-point energy unless they say so. The slab is Al48Cu24, with its lowest 30 atoms held, in a cell of 1.41 nm² by 22.5 Å, with a dipole correction. Its k-mesh is 2×2 shifted for structures and 3×3 shifted for energies, which are extrapolated from a Gaussian smearing of 0.2 eV. Each energy had a search for lower electronic states. rev-vdW-DF2's also tested for a magnet, and the other methods have spin only where it found one. Wavenumbers are with the slab held still, so by the reduced mass the stretch of a bond to one of its atoms is too low, by up to about half where that atom is much the lighter. Reactants and products are each at their lowest found, and apart, from runs that aren't among those timed here. Atoms count as bonded within 1.22 times the sum of their covalent radii plus 0.1 Å, and hollows of different stacking aren't told apart.", "search": "The learned potential PET-MAD began 18 scans and 40 guesses with the bonds half made, and refined the lowest, which it also tried at 24 other places. Another learned potential climbed from 32 copies of the lowest tops. DFT tried 3 of the lowest paths, and a lower one may exist. Moves between sites and conformers are taken to be faster than the step. One calculator jumped between all these structures, which is the likely cause of any warning on its trajectory's energy.", "known_errors": ["Against 15 barriers of small molecules on Ru, Rh, Ir and NiAl, derived from measurements (three are those of functionals that match molecular beams, one of them RPBE), the mean absolute error was 0.41 eV (46% of the mean size) in rev-vdW-DF2, 0.50 (55%) in r²SCAN+rVV10, 0.35 (39%) in optB88-vdW and 0.16 (18%) in RPBE. On average rev-vdW-DF2 put the 7 from the gas 0.56 eV (77%) too low, the 5 splittings on the surface 0.29 eV (31%) too low and the 3 recombinations 0.28 eV (22%) too high. In rev-vdW-DF2, 29 differences between them of over 0.2 eV (0.87 on average) were 58% off, and 86% had the right sign. So rev-vdW-DF2 missed our pass mark (0.2 eV and 25%, with differences under 50% off and 85% right in sign). RPBE met it. Trends between faces are barely tested. No measured case had a halogen, a precursor or a large ligand, or was on Mo or a silicide.", "A random 162 steps were searched again on PET-MAD alone, about three times as hard and from another seed. In rev-vdW-DF2 its top was over 0.1 eV lower (about 14% of a typical barrier) in 24, and that much higher in 11. Only 10 of the lower ones were converged saddles that lead to the products, and those were at most 0.5 eV lower.", "As a test of the program alone, VASP made r²SCAN+rVV10 single points on the same structures for 1099 steps of smaller fragments without spin. Its barriers differed from our DFT code's by a mean 0.004 eV (0.6% of their mean size), and by at most 0.03."], "outcome": "The top is a saddle that was converged on DFT's forces, with a negative curvature along its mode. DFT relaxations from its two sides gave the structures before and after it. Those could stop at 0.05 eV/Å, so either may be a shelf and no true minimum.", "top_above_the_reactants_eV": {"rev-vdW-DF2": 1.39, "r²SCAN+rVV10": 1.61, "optB88-vdW": 1.4, "RPBE": 1.5, "range": "0.22 eV, 15% of their mean size (0.22 eV without RPBE)"}, "reaction_energy_eV": {"rev-vdW-DF2": 0.02, "r²SCAN+rVV10": 0.06, "optB88-vdW": -0.04, "RPBE": 0.12, "range": "0.16 eV, of values near zero (0.10 eV without RPBE)", "signs": "differ"}, "rates": {"about": "By transition-state theory, at kT/h over the highest in free energy of the top and the two sides, with no tunnelling, diffusion or count of equivalent paths. Where two fragments meet, a constant is per site, and is to be multiplied by both coverages. The adsorbate's atoms vibrate harmonically on a rigid slab, with imaginary modes and those under 50 cm⁻¹ raised to that, which understates the entropy of what is loosely bound.", "°C": [200, 300, 400], "forward": {"rev-vdW-DF2_zero_point_change_to_the_top_eV": -0.22, "rev-vdW-DF2_prefactor_over_the_top_at_300_°C_per_s": "5.8e+12", "log10_rate_constant_per_s": {"rev-vdW-DF2": [0.3, 2.5, 4.1], "r²SCAN+rVV10": [-2.1, 0.5, 2.4], "optB88-vdW": [0.1, 2.4, 4.0], "RPBE": [-0.9, 1.5, 3.2], "range": [2.4, 2.0, 1.7], "range_without_RPBE": [2.4, 2.0, 1.7]}}, "backward": {"rev-vdW-DF2_zero_point_change_to_the_top_eV": -0.08, "rev-vdW-DF2_prefactor_over_the_top_at_300_°C_per_s": "1.4e+13", "log10_rate_constant_per_s": {"rev-vdW-DF2": [-0.6, 1.8, 3.6], "r²SCAN+rVV10": [-2.5, 0.3, 2.2], "optB88-vdW": [-1.4, 1.2, 3.0], "RPBE": [-0.8, 1.7, 3.5], "range": [1.9, 1.5, 1.4], "range_without_RPBE": [1.9, 1.5, 1.4]}}}, "in_rev-vdW-DF2": {"apart": {"NH2*": "N to 1 Al and 1 Cu", "H*": "H to 1 Al and 1 Cu", "NH*": "N to 2 Al and 1 Cu"}, "along_the_path": {"before": {"eV_against_the_top_on_the_structures_mesh": -1.25, "parting_N1–H2_Å": 1.03, "bonded": "N to 2 Al"}, "top": {"eV_against_the_top_on_the_structures_mesh": 0.0, "parting_N1–H2_Å": 1.52, "bonded": "N to 2 Al; H to 1 Al and 1 Cu"}, "after": {"eV_against_the_top_on_the_structures_mesh": -1.31, "parting_N1–H2_Å": 3.77, "bonded": "N to 2 Al and 1 Cu; H to 1 Al and 1 Cu"}}, "at_the_top": {"bonds_to_the_slab_Å": {"N1–Al(s)": [1.89, 1.96], "H2–Cu(s)": [1.78], "H2–Al(s)": [2.0]}, "own_bonds_Å": {"N1–H3": 1.03}, "bader_charge_e": -1.29, "bader_charges_e": {"N1": -1.66, "H2": -0.0, "H3": 0.36}, "work_function_eV": {"clean": 4.6, "with_it": 4.4}, "d_band_centre_of_the_bonded_atoms_when_clean_eV": -3.3, "largest_move_of_a_slab_atom_Å": 0.59, "wavenumbers_cm-1": "1256i 217 421 476 558 740 850 971 3365", "structure_Å": "N1 0.00 0.00 0.89; H2 0.96 1.15 0.59; H3 0.10 -0.15 1.90; Al(s) 1.30 -0.50 -0.49; Al(s) -1.59 0.48 -0.02; Cu(s) 2.37 1.83 -0.26"}}, "run_times": ["a search for a fragment's poses with the learned potential PET-MAD (75 atoms): 115 s on 16 vCPUs (AMD EPYC).", "a search for a step's saddles with the learned potential PET-MAD (75 atoms): 709 s on 16 vCPUs (AMD EPYC).", "rev-vdW-DF2 search for a saddle and its ends in our DFT code, with the learned potential PET-MAD choosing the steps (75 atoms): 867 s on 16 vCPUs (Intel Xeon).", "rev-vdW-DF2 relaxation of a slab in our DFT code (72 atoms): 53 s on 16 vCPUs (Intel Xeon).", "rev-vdW-DF2 single point on a slab in our DFT code, with a search for lower electronic states, 3 runs (72 to 75 atoms): 18 to 426 s each on 16 vCPUs (AMD EPYC, Intel Xeon).", "r²SCAN+rVV10 single point on a slab in our DFT code, with a search for lower electronic states, 2 runs (72 to 75 atoms): 119 to 152 s each on 16 vCPUs (AMD EPYC, Intel Xeon).", "optB88-vdW single point on a slab in our DFT code, with a search for lower electronic states, 2 runs (72 to 75 atoms): 28 to 89 s each on 16 vCPUs (AMD EPYC, Intel Xeon).", "RPBE single point on a slab in our DFT code, with a search for lower electronic states, 2 runs (72 to 75 atoms): 21 to 27 s each on 16 vCPUs (AMD EPYC).", "searches for saddles and their ends with a learned potential, and not DFT (75 atoms): 14 s on one shared H100.", "rev-vdW-DF2 force constants of an adsorbate by finite differences in our DFT code (75 atoms): 299 s on 16 vCPUs (AMD EPYC)."]}